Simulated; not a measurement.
{"formula": "Hf4WIn3", "space_group": "P4/mmm", "property": "orbital make-up of the electronic states", "method": {"name": "r²SCAN, with Löwdin's projections of the states", "program": "our DFT code", "known_error": "In our tests on 61 crystals, our DFT code and VASP agreed within 0.05 eV on a centre and 1 point on a share nine times in ten, but another choice of orbitals often changes a share by 10 to 60% of itself, and typically moves a centre by 0.1 eV, or by 0.3 for an early metal's d and 0.7 for a metal's p."}, "notes": ["Our DFT code projects the states on free atoms' orbitals, made orthogonal by Löwdin's method, and our own script averages over energy, so counts and shares are approximate.", "A shell's centre is the mean energy of the middle 80% of its filled states, over all its element's atoms, and its marks are the means around their 10% and 90% points. Its count includes its share of the bonds, so a formally empty shell has one too.", "Energies are from the Fermi level, and states are counted down to −17 eV. A shell may have gaps between its marks, so its centre is a mean and needn't be a level. Weight in a distant band can pull a mark far out, and the centre too.", "Densities of states are of both spins, and are converged to about 5%, except beside narrow peaks and in dips. Those at the Fermi level are averaged over about 0.1 eV, so beside a steep edge they take in its tail.", "The rest of the states lies in shells that aren't named, such as most elements' outer s, or in no orbital, as between the atoms. Most metals' empty p shells aren't projected on, so their neighbours' counts and shares take in part of that weight.", "These states are calculated without spin–orbit coupling, which would split Hf 5d, In 5p and W 5d."], "values": {"filled_shells": {"Hf 5d": {"electrons_per_atom": 3.1, "centre_eV": -2.12, "lower_mark_eV": -5.2, "upper_mark_eV": -0.5}, "W 5d": {"electrons_per_atom": 5.1, "centre_eV": -2.02, "lower_mark_eV": -3.8, "upper_mark_eV": -0.7}, "In 5s": {"electrons_per_atom": 1.1, "centre_eV": -6.44, "lower_mark_eV": -8.7, "upper_mark_eV": -3.2}, "In 5p": {"electrons_per_atom": 2.3, "centre_eV": -3.15, "lower_mark_eV": -6.9, "upper_mark_eV": -1.0}}, "states_at_the_fermi_level_per_eV_per_atom": 0.72, "mean_states_per_eV_per_atom_in_ranges_from_the_fermi_level": {"−1.5 to 0 eV": 0.69, "−0.3 to 0 eV": 0.54, "0 to 0.3 eV": 0.65, "0 to 1.5 eV": 0.65}, "shares_at_the_fermi_level_percent": {"Hf 5d": 66, "In 5p": 13, "W 5d": 11, "In 5s": 2, "the rest": 7}, "states_at_the_fermi_level_per_eV_per_atom_of_its_element": {"Hf 5d": 0.96, "W 5d": 0.63, "In 5s": 0.042, "In 5p": 0.25}}, "structure": {"cell": {"a": 3.337, "c": 15.029}, "sites": [["Hf", "2g", 0, 0, 0.1024], ["Hf", "2g", 0, 0, 0.3645], ["W", "1c", 0.5, 0.5, 0], ["In", "1d", 0.5, 0.5, 0.5], ["In", "2h", 0.5, 0.5, 0.235]], "relaxed_in": "r²SCAN", "starting_structure": "a calculated one from the Alexandria database"}, "ground_state": {"method": "r²SCAN", "program": "our DFT code", "energy_above_hull_meV_per_atom": 79, "magnetic_order": "none"}, "notes_on_the_results": {"notes": ["Within 1.5 eV of the Fermi level the density of states, per eV and atom and averaged over about 0.1 eV, is highest (1.07) at the lower end of that range. Within 1.5 eV of the Fermi level it is lowest (0.43) at −0.35 eV."]}, "run_times": {"this_property": ["Our DFT code, r²SCAN single point with density of states (8 atoms, 363 k-points, 2,000-point k-mesh for the density of states): 22 s on 16 vCPUs (AMD EPYC)."]}}